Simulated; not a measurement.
{"series": "Responses to fields and strains: Fluorite oxides with 1 Sr on cation sites and 1 anion vacancy, in a cell of 32 formula units, as a (111) film at 0% strain", "what_changes": "the host", "about": "These values are gathered from the members' own records, and the series may have further members that aren't given here. A pair of members is compared in the methods that have both. The methods disagree on it if two put it in opposite orders, each by more than any stated margin, and it's otherwise too close to tell if one is within that margin. Signs are counted likewise. A percentage is null where the mean size is within the margin. Agreement between methods doesn't show that they're right.", "quantities": [{"quantity": "the polar phase's static permittivity normal to the film", "methods_and_checks": ["DFT, for one domain at 0 K, from structures that the learned potential PET-MAD proposed. Each functional has its own relaxations. Against measurements, the static permittivity of stress-free cells in r²SCAN+rVV10 had errors of −31 to +145% (8 values) in HfO2 and its alloys and −11 to +27% (6 values) in ZrO2 and its alloys."], "members": [{"member": "Hf0.5Zr0.5O2", "r²SCAN+rVV10": 23.4, "r²SCAN": 24.2, "PBEsol": 24.8, "LDA": 23.3}, {"member": "HfO2", "r²SCAN+rVV10": 21.4, "r²SCAN": 22.1, "PBEsol": 22.7, "LDA": 21.5}, {"member": "ZrO2", "r²SCAN+rVV10": 25.6, "r²SCAN": 26.5, "PBEsol": 27.0, "LDA": 25.2}], "agreement": {"margin": 0.3, "all methods": {"on_each_member's_sign": {"agree": 3, "disagree": 0}, "on_each_pair's_order": {"agree": 3, "disagree": 0}}, "r²SCAN against r²SCAN+rVV10": {"on_each_member's_sign": {"agree": 3, "disagree": 0}, "on_each_pair's_order": {"agree": 3, "disagree": 0}, "mean_difference": 0.8, "mean_absolute_difference_as_percent_of_the_mean_size": 3.4, "mean_absolute_difference_in_changes_between_members_as_percent_of_their_mean_size": 4.8}, "PBEsol against r²SCAN+rVV10": {"on_each_member's_sign": {"agree": 3, "disagree": 0}, "on_each_pair's_order": {"agree": 3, "disagree": 0}, "mean_difference": 1.37, "mean_absolute_difference_as_percent_of_the_mean_size": 5.8, "mean_absolute_difference_in_changes_between_members_as_percent_of_their_mean_size": 2.4}, "LDA against r²SCAN+rVV10": {"on_each_member's_sign": {"agree": 3, "disagree": 0}, "on_each_pair's_order": {"agree": 3, "disagree": 0}, "mean_difference": -0.133, "mean_absolute_difference_as_percent_of_the_mean_size": 0.9, "mean_absolute_difference_in_changes_between_members_as_percent_of_their_mean_size": 11.9}}}, {"quantity": "the polar phase's e33, in C/m²", "methods_and_checks": ["DFT, for one domain at 0 K, from structures that the learned potential PET-MAD proposed. Each functional has its own relaxations. Signs are for an axis along the polarisation, as counted from the fluorite structure. This quantity wasn't checked against measurements in HfO2 or ZrO2."], "members": [{"member": "Hf0.5Zr0.5O2", "r²SCAN+rVV10": -1.49, "r²SCAN": -1.32, "PBEsol": -1.39, "LDA": -1.61}, {"member": "HfO2", "r²SCAN+rVV10": -1.4, "r²SCAN": -1.27, "PBEsol": -1.32, "LDA": -1.47}, {"member": "ZrO2", "r²SCAN+rVV10": -1.61, "r²SCAN": -1.4, "PBEsol": -1.49, "LDA": -1.76}], "agreement": {"margin": 0.015, "all methods": {"on_each_member's_sign": {"agree": 3, "disagree": 0}, "on_each_pair's_order": {"agree": 3, "disagree": 0}}, "r²SCAN against r²SCAN+rVV10": {"on_each_member's_sign": {"agree": 3, "disagree": 0}, "on_each_pair's_order": {"agree": 3, "disagree": 0}, "mean_difference": 0.17, "mean_absolute_difference_as_percent_of_the_mean_size": 11.3, "mean_absolute_difference_in_changes_between_members_as_percent_of_their_mean_size": 38.1}, "PBEsol against r²SCAN+rVV10": {"on_each_member's_sign": {"agree": 3, "disagree": 0}, "on_each_pair's_order": {"agree": 3, "disagree": 0}, "mean_difference": 0.1, "mean_absolute_difference_as_percent_of_the_mean_size": 6.7, "mean_absolute_difference_in_changes_between_members_as_percent_of_their_mean_size": 19.0}, "LDA against r²SCAN+rVV10": {"on_each_member's_sign": {"agree": 3, "disagree": 0}, "on_each_pair's_order": {"agree": 3, "disagree": 0}, "mean_difference": -0.113, "mean_absolute_difference_as_percent_of_the_mean_size": 7.6, "mean_absolute_difference_in_changes_between_members_as_percent_of_their_mean_size": 38.1}}}, {"quantity": "the polar phase's d33 with its plane clamped, in pm/V", "methods_and_checks": ["DFT, for one domain at 0 K, from structures that the learned potential PET-MAD proposed. Each functional has its own relaxations. Signs are for an axis along the polarisation, as counted from the fluorite structure. This quantity wasn't checked against measurements in HfO2 or ZrO2."], "members": [{"member": "Hf0.5Zr0.5O2", "r²SCAN+rVV10": -2.61, "r²SCAN": -2.87, "PBEsol": -2.52, "LDA": -2.18}, {"member": "HfO2", "r²SCAN+rVV10": -2.27, "r²SCAN": -2.57, "PBEsol": -2.26, "LDA": -1.88}, {"member": "ZrO2", "r²SCAN+rVV10": -2.86, "r²SCAN": -3.11, "PBEsol": -2.72, "LDA": -2.35}], "agreement": {"margin": 0.05, "all methods": {"on_each_member's_sign": {"agree": 3, "disagree": 0}, "on_each_pair's_order": {"agree": 3, "disagree": 0}}, "r²SCAN against r²SCAN+rVV10": {"on_each_member's_sign": {"agree": 3, "disagree": 0}, "on_each_pair's_order": {"agree": 3, "disagree": 0}, "mean_difference": -0.27, "mean_absolute_difference_as_percent_of_the_mean_size": 10.5, "mean_absolute_difference_in_changes_between_members_as_percent_of_their_mean_size": 8.5}, "PBEsol against r²SCAN+rVV10": {"on_each_member's_sign": {"agree": 3, "disagree": 0}, "on_each_pair's_order": {"agree": 3, "disagree": 0}, "mean_difference": 0.08, "mean_absolute_difference_as_percent_of_the_mean_size": 3.1, "mean_absolute_difference_in_changes_between_members_as_percent_of_their_mean_size": 22.0}, "LDA against r²SCAN+rVV10": {"on_each_member's_sign": {"agree": 3, "disagree": 0}, "on_each_pair's_order": {"agree": 3, "disagree": 0}, "mean_difference": 0.443, "mean_absolute_difference_as_percent_of_the_mean_size": 17.2, "mean_absolute_difference_in_changes_between_members_as_percent_of_their_mean_size": 20.3}}}, {"quantity": "the tetragonal phase's static permittivity normal to the film, with its fourfold axis at about 55° to the film's normal", "methods_and_checks": ["DFT, for one domain at 0 K, from structures that the learned potential PET-MAD proposed. Each functional has its own relaxations. Against measurements, the static permittivity of stress-free cells in r²SCAN+rVV10 had errors of −31 to +145% (8 values) in HfO2 and its alloys and −11 to +27% (6 values) in ZrO2 and its alloys."], "members": [{"member": "Hf0.5Zr0.5O2", "note": "In r²SCAN the tetragonal cell has distorted with the cell's own period, and only 44% of the Hf and Zr that could have eight bonds keep them. That can halve its permittivity. The other methods are in a less distorted form.", "r²SCAN+rVV10": 60.7, "r²SCAN": 38.6, "PBEsol": 54.7, "LDA": 44.1}, {"member": "ZrO2", "r²SCAN+rVV10": 50.2, "r²SCAN": 51.4, "PBEsol": 50.5, "LDA": 43.0}], "agreement": {"margin": 0.4, "all methods": {"on_each_member's_sign": {"agree": 2, "disagree": 0}, "on_each_pair's_order": {"agree": 0, "disagree": 1}}, "r²SCAN against r²SCAN+rVV10": {"on_each_member's_sign": {"agree": 2, "disagree": 0}, "on_each_pair's_order": {"agree": 0, "disagree": 1}, "mean_difference": -10.5, "mean_absolute_difference_as_percent_of_the_mean_size": 21.0, "mean_absolute_difference_in_changes_between_members_as_percent_of_their_mean_size": 221.9}, "PBEsol against r²SCAN+rVV10": {"on_each_member's_sign": {"agree": 2, "disagree": 0}, "on_each_pair's_order": {"agree": 1, "disagree": 0}, "mean_difference": -2.85, "mean_absolute_difference_as_percent_of_the_mean_size": 5.7, "mean_absolute_difference_in_changes_between_members_as_percent_of_their_mean_size": 60.0}, "LDA against r²SCAN+rVV10": {"on_each_member's_sign": {"agree": 2, "disagree": 0}, "on_each_pair's_order": {"agree": 1, "disagree": 0}, "mean_difference": -11.9, "mean_absolute_difference_as_percent_of_the_mean_size": 21.5, "mean_absolute_difference_in_changes_between_members_as_percent_of_their_mean_size": 89.5}}}, {"quantity": "the monoclinic phase's static permittivity normal to the film, with its long axis (when stress-free) at about 55° to the film's normal, its twofold axis at about 55° to the film's normal and the normal within its acute angle", "methods_and_checks": ["DFT, for one domain at 0 K, from structures that the learned potential PET-MAD proposed. Each functional has its own relaxations. Against measurements, the static permittivity of stress-free cells in r²SCAN+rVV10 had errors of −31 to +145% (8 values) in HfO2 and its alloys and −11 to +27% (6 values) in ZrO2 and its alloys."], "members": [{"member": "Hf0.5Zr0.5O2", "note": "In every method the monoclinic cell lies 28 to 33% of the way from the pure phase to the polar phase, so its permittivity can be far from an undistorted one's.", "r²SCAN+rVV10": 25.3, "r²SCAN": 22.7, "PBEsol": 23.5}, {"member": "HfO2", "note": "In every method the monoclinic cell lies 25 to 28% of the way from the pure phase to the polar phase, so its permittivity can be far from an undistorted one's.", "r²SCAN+rVV10": 20.5, "r²SCAN": 20.6, "PBEsol": 21.2, "LDA": 20.5}], "agreement": {"margin": 0.2, "all methods": {"on_each_member's_sign": {"agree": 2, "disagree": 0}, "on_each_pair's_order": {"agree": 1, "disagree": 0}}, "r²SCAN against r²SCAN+rVV10": {"on_each_member's_sign": {"agree": 2, "disagree": 0}, "on_each_pair's_order": {"agree": 1, "disagree": 0}, "mean_difference": -1.25, "mean_absolute_difference_as_percent_of_the_mean_size": 5.9, "mean_absolute_difference_in_changes_between_members_as_percent_of_their_mean_size": 56.3}, "PBEsol against r²SCAN+rVV10": {"on_each_member's_sign": {"agree": 2, "disagree": 0}, "on_each_pair's_order": {"agree": 1, "disagree": 0}, "mean_difference": -0.55, "mean_absolute_difference_as_percent_of_the_mean_size": 5.5, "mean_absolute_difference_in_changes_between_members_as_percent_of_their_mean_size": 52.1}}}]}